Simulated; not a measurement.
{"formula": "Sr3Sn2As4", "space_group": "P2_1/c", "property": "electric field gradients and quadrupole couplings", "method": {"name": "r²SCAN+rVV10", "program": "dft", "known_error": "In our tests on 74 crystals, 83 quadrupole couplings of various elements lay typically 10% from the measured ones, and within 25% four times in five, though small ones can be far off."}, "notes": ["The gradients are for atoms at rest. Vzz is the tensor's principal value of largest size. A coupling is the size of eQVzz/h, for the isotope's tabulated quadrupole moment Q (Stone, IAEA, INDC(NDS)-0833, 2021). A site's number counts its element's sites in the structure's order.", "Spin–orbit coupling is left out, which can move the gradients at and beside Sn. In our tests it moved some heavy elements' by next to nothing, and Bi's in Bi₂Se₃ by over half."], "caution": "Some of these results are doubtful; see the notes after them.", "values": {"sites": {"Sr1": {"Vzz_1e21_V_per_m2": 3.31, "asymmetry": 0.82, "isotope": "87Sr", "quadrupole_coupling_size_MHz": 24.4, "highest_NQR_line_MHz": 3.84}, "Sr2": {"Vzz_1e21_V_per_m2": -3.6, "asymmetry": 0.13, "isotope": "87Sr", "quadrupole_coupling_size_MHz": 26.5, "highest_NQR_line_MHz": 4.41}, "Sr3": {"Vzz_1e21_V_per_m2": -3.06, "asymmetry": 0.49, "isotope": "87Sr", "quadrupole_coupling_size_MHz": 22.6, "highest_NQR_line_MHz": 3.68}, "Sn1": {"Vzz_1e21_V_per_m2": 9.61, "asymmetry": 0.37}, "Sn2": {"Vzz_1e21_V_per_m2": -8.94, "asymmetry": 0.11}, "As1": {"Vzz_1e21_V_per_m2": 22.0, "asymmetry": 0.05, "Vzz_axis": "towards a neighbouring Sn", "isotope": "75As", "quadrupole_coupling_size_MHz": 166, "highest_NQR_line_MHz": 82.9}, "As2": {"Vzz_1e21_V_per_m2": -20.3, "asymmetry": 0.29, "Vzz_axis": "at 88° to its shortest bond (to Sn)", "isotope": "75As", "quadrupole_coupling_size_MHz": 153, "highest_NQR_line_MHz": 77.4}, "As3": {"Vzz_1e21_V_per_m2": -21.8, "asymmetry": 0.27, "Vzz_axis": "at 84° to its shortest bond (to Sn)", "isotope": "75As", "quadrupole_coupling_size_MHz": 164, "highest_NQR_line_MHz": 82.8}, "As4": {"Vzz_1e21_V_per_m2": 21.8, "asymmetry": 0.09, "Vzz_axis": "towards a neighbouring Sn", "isotope": "75As", "quadrupole_coupling_size_MHz": 164, "highest_NQR_line_MHz": 82.1}}}, "structure": {"cell": {"a": 7.716, "b": 19.201, "c": 7.724, "beta": 111.97}, "sites": [["Sr", "4e", 0.2119, 0.1824, 0.009], ["Sr", "4e", 0.2592, 0.0607, 0.511], ["Sr", "4e", 0.263, 0.5615, 0.5058], ["Sn", "4e", 0.2069, 0.6223, 0.0288], ["Sn", "4e", 0.3206, 0.7436, 0.9102], ["As", "4e", 0.0045, 0.0544, 0.7588], ["As", "4e", 0.0227, 0.6826, 0.2224], ["As", "4e", 0.4745, 0.1949, 0.7721], ["As", "4e", 0.4913, 0.0634, 0.2464]], "relaxed_in": "r²SCAN+rVV10", "starting_structure": "a calculated one from the Materials Project"}, "ground_state": {"method": "r²SCAN+rVV10", "program": "dft", "energy_above_hull_meV_per_atom": 0, "magnetic_order": "none"}, "notes_on_the_results": {"notes": ["By Löwdin's projections, As1's p orbital along the axis of Vzz holds 1.07 electrons, and the two across it 1.46 each on average; As3's p orbital along the axis of Vzz holds 1.54 electrons, and the two across it 1.16 each on average; As4's p orbital along the axis of Vzz holds 1.07 electrons, and the two across it 1.46 each on average. These counts move charge from anions to cations, so they compare only between sites with like neighbours, and to about 0.03 electron. In our tests such counts followed large changes of a gradient, but not always those of about 10%.", "Where the asymmetry is near 1, Vzz's sign and axis say little.", "The remaining notes are on the crystal's structure and ground state.", "Learned potentials relaxed some other structures of this formula and put them higher, and DFT didn't calculate them, so one may still be lower.", "At its size, the gap in r²SCAN+rVV10 is typically 20 to 40% too narrow, by our tests, and can be under half the real one."]}, "run_times": {"this_property": ["r²SCAN+rVV10 single point with electric field gradients (36 atoms, 48 k-points): 67 s on 16 vCPUs (AMD EPYC).", "r²SCAN+rVV10 single point (36 atoms, 48 k-points): 75 s on 16 vCPUs (AMD EPYC).", "Together these used 38 vCPU-minutes."]}}